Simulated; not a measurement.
{"material": "amorphous Ge₃₂Sb₁₆Se₃₁Te₂₁", "family": "infrared chalcogenide glasses", "design": {"base": "Ge", "second": "Sb", "second_percent": 16, "third": "Se", "third_percent": 31, "fourth": "Te", "fourth_percent": 21}, "nominal_atomic_percent": {"Ge": 32.0, "Sb": 16.0, "Se": 31.0, "Te": 21.0}, "method": "One cell of this glass, which learned potentials quenched from the melt and DFT then relaxed. One cell's values scatter about the glass's. The melts were cooled under a load, which was chosen to bring six trial glasses near their measured densities. So fast a quench leaves more disorder than a real glass has, and the composition may really crystallise or unmix. VASP then calculated the cells in r²SCAN+rVV10 at one k-point, without spin. A learned potential proposes how the ions follow a strain or a field, and directions in which it slides are pinned. That can leave one cell's modulus a fifth too high. The moduli are Voigt's averages, an upper bound. Neighbours are counted within 0.4 Å of the sum of their covalent radii but not across four-membered rings, and their means are over the atoms. The mean bond length averages each kind of bond's median. The formation energy is from the elements' crystals and molecules, with no correction. The electrons' responses are plain r²SCAN's. The spectrum is of independent electrons on a finer mesh, with the empty bands raised by HSE06's shift. Tauc's line is fitted where α is 100,000 to 400,000 per cm. The index is at 1550 nm, from that spectrum alone. The index leaves out the defects' absorption, below the Tauc gap or under 0.25 eV in r²SCAN. A nearly gapless cell's index can be a fifth from the others'.", "check_against_measurements": {"summary": "Against measurements on chalcogenide films and glasses, this method's mean error, and its root-mean-square error in a change, were: density 3% low and 4% (32 cases, and 1 with no value); Young's modulus 14% low and 20% (32 cases); index 7% high and 11% (18 cases); dielectric constant κ 4% high and 24% (8 cases, and 2 with no value); Tauc gap 22% low and 29% (27 cases). Over amorphous materials of all sorts, they were 1% high and 2% for 50 bond lengths, and 1% high and 13% for 53 coordination numbers. Between like materials the Tauc gap did no better than predicting no change. There were too few cases to judge dielectric constant κ. No formation energy or thermal conductivity was compared.", "properties": {"density": {"bar": "met", "least_change_taken_as_resolved": "10%"}, "Young's modulus": {"bar": "missed, with an error in a change of 20%, against a bar of 13% and 44% for predicting no change", "least_change_taken_as_resolved": "22%"}, "refractive index": {"bar": "missed, with an error in a change of 11%, against a bar of 3.5% and 22% for predicting no change", "least_change_taken_as_resolved": "13%"}, "mean bond length": {"bar": "missed, with an error in a change of 2.7% among films, against a bar of 2% and 22% for predicting no change", "least_change_taken_as_resolved": "4%"}, "mean coordination number": {"bar": "missed, with an error in a change of 13% (15% among films), against a bar of 10% and 69% for predicting no change", "least_change_taken_as_resolved": "17%"}}, "failed": {"Tauc gap, between like materials": "an error in a change of 29%, against a bar of 9% and 24% for predicting no change"}}, "atoms_in_the_cell": {"Ge": 32, "Sb": 16, "Se": 31, "Te": 21}, "density_g_per_cm3": 5.218, "youngs_modulus_gpa": 26.566, "mean_coordination": 2.84, "mean_bond_length_angstrom": 2.619, "formation_energy_ev_per_atom": -0.052, "static_dielectric_constant": 26.138, "refractive_index": 4.074, "tauc_gap_ev": 0.735, "bulk_modulus_gpa": 19.365, "shear_modulus_gpa": 10.448, "electronic_dielectric_constant": 13.794, "hse06_gap_between_levels_at_gamma_ev": 0.713, "failures": [], "structure_from_the_learned_potential": {"cubic_cell_side_angstrom": 14.341, "positions_angstrom": {"Ge": [[3.639, 5.92, 3.758], [13.033, 10.846, 6.732], [13.634, 0.487, 7.718], [10.419, 1.767, 3.299], [2.155, 12.545, 7.16], [2.57, 7.821, 10.26], [9.753, 14.063, 10.912], [1.948, 13.483, 4.728], [1.973, 4.089, 4.13], [4.743, 0.075, 2.934], [6.524, 6.872, 0.475], [9.937, 2.057, 11.822], [11.288, 7.109, 13.675], [5.299, 0.245, 6.652], [13.986, 7.349, 12.008], [7.501, 11.09, 3.167], [1.67, 1.531, 7.949], [6.711, 7.624, 10.823], [0.559, 7.638, 6.112], [4.847, 9.817, 13.651], [12.068, 2.938, 0.532], [7.312, 13.862, 10.74], [4.898, 4.99, 8.15], [7.715, 11.851, 13.979], [7.203, 7.289, 5.5], [7.801, 13.061, 4.849], [13.757, 6.287, 2.026], [5.232, 5.826, 5.722], [1.272, 10.767, 12.498], [7.506, 4.82, 8.445], [8.007, 4.519, 3.496], [12.466, 12.74, 5.005]], "Sb": [[10.365, 9.964, 11.314], [11.063, 10.3, 2.128], [4.479, 3.004, 1.268], [3.988, 8.84, 6.105], [12.584, 2.516, 11.085], [6.267, 1.688, 9.527], [0.71, 14.097, 13.039], [3.287, 9.95, 3.525], [14.338, 4.671, 9.297], [8.503, 1.013, 1.523], [8.016, 9.72, 9.608], [6.939, 2.857, 12.19], [10.73, 14.009, 8.479], [11.25, 7.38, 5.088], [0.67, 11.299, 1.913], [14.061, 5.294, 4.889]], "Se": [[1.547, 6.019, 11.897], [13.739, 11.86, 13.567], [6.144, 3.799, 4.787], [5.202, 7.33, 8.964], [5.131, 7.422, 12.639], [7.218, 13.048, 7.191], [4.523, 12.86, 4.901], [11.87, 6.321, 11.474], [1.815, 13.536, 1.849], [13.806, 3.225, 13.308], [2.353, 9.376, 14.046], [13.395, 0.071, 10.989], [9.239, 12.34, 1.638], [10.175, 12.291, 12.505], [13.403, 8.209, 14.202], [8.159, 6.896, 3.314], [4.389, 5.626, 1.451], [1.052, 11.051, 4.652], [3.39, 14.169, 8.559], [2.082, 7.637, 3.176], [10.684, 1.18, 14.014], [6.989, 0.851, 3.947], [12.59, 12.46, 2.555], [12.725, 1.993, 2.608], [1.868, 2.926, 9.865], [13.022, 8.328, 3.286], [5.599, 8.876, 1.509], [10.022, 3.777, 4.548], [13.812, 0.383, 5.227], [2.497, 12.639, 11.751], [0.001, 12.434, 8.309]], "Te": [[0.074, 9.447, 10.498], [1.651, 2.941, 1.834], [6.637, 9.759, 5.916], [6.161, 11.524, 10.691], [12.59, 7.72, 7.581], [10.247, 14.251, 5.185], [10.811, 11.24, 8.34], [8.997, 6.726, 7.324], [6.588, 14.308, 13.222], [11.16, 5.369, 1.346], [8.642, 2.435, 8.254], [9.204, 8.664, 13.733], [4.08, 3.115, 12.842], [5.546, 12.209, 1.615], [10.208, 10.071, 4.828], [3.249, 10.424, 8.243], [3.061, 2.439, 5.83], [8.187, 5.45, 10.97], [13.132, 3.547, 6.95], [7.81, 3.745, 0.976], [1.967, 6.302, 8.002]]}}, "structure_relaxed_by_dft": {"cubic_cell_side_angstrom": 14.409, "positions_angstrom": {"Ge": [[3.671, 6.072, 3.697], [13.034, 10.885, 6.951], [13.465, 0.283, 8.039], [10.418, 1.867, 3.361], [2.072, 12.594, 7.311], [2.709, 7.864, 10.238], [10.024, 14.065, 11.012], [1.697, 13.588, 4.842], [2.112, 4.173, 4.141], [4.456, 0.0, 2.893], [6.563, 6.867, 0.524], [10.06, 2.039, 11.939], [11.478, 7.046, 13.762], [5.125, 0.199, 6.635], [14.215, 7.311, 12.076], [7.308, 11.155, 3.108], [1.586, 1.583, 7.73], [6.722, 7.539, 10.934], [0.633, 7.709, 5.958], [4.896, 9.946, 13.837], [12.218, 2.899, 0.61], [7.562, 13.922, 10.8], [4.831, 4.898, 7.998], [7.679, 11.851, 13.943], [7.239, 7.399, 5.532], [7.696, 13.231, 4.764], [13.99, 6.349, 2.088], [5.258, 5.937, 5.66], [1.365, 10.756, 12.578], [7.503, 4.794, 8.389], [8.095, 4.662, 3.484], [12.25, 12.658, 4.987]], "Sb": [[10.426, 9.913, 11.323], [11.017, 10.462, 1.948], [4.495, 3.067, 1.179], [4.037, 8.959, 6.28], [12.723, 2.521, 11.22], [6.511, 1.684, 9.6], [0.849, 14.158, 13.13], [3.321, 10.268, 3.819], [0.145, 4.674, 9.401], [8.499, 1.119, 1.59], [8.002, 9.639, 9.698], [7.047, 2.844, 12.258], [10.672, 14.021, 8.454], [11.275, 7.542, 4.966], [0.516, 11.377, 1.942], [14.218, 5.295, 4.879]], "Se": [[1.687, 5.953, 11.899], [13.926, 11.913, 13.618], [6.22, 3.915, 4.741], [5.136, 7.187, 9.148], [5.215, 7.449, 12.792], [7.1, 13.162, 7.135], [4.402, 12.858, 4.886], [12.058, 6.312, 11.559], [1.688, 13.628, 1.982], [13.925, 3.29, 13.414], [2.416, 9.33, 14.119], [13.425, 0.027, 11.269], [9.127, 12.353, 1.655], [10.176, 12.19, 12.606], [13.595, 8.148, 14.272], [8.23, 7.04, 3.329], [4.342, 5.693, 1.359], [0.943, 11.096, 4.703], [3.42, 14.256, 8.568], [2.152, 7.84, 3.196], [10.797, 1.204, 14.151], [6.791, 0.895, 3.808], [12.564, 12.579, 2.431], [12.755, 1.942, 2.742], [1.944, 2.864, 9.801], [13.088, 8.403, 3.23], [5.755, 8.935, 1.559], [10.107, 3.903, 4.571], [13.667, 0.177, 5.494], [2.608, 12.626, 11.846], [14.35, 12.387, 8.617]], "Te": [[0.087, 9.47, 10.604], [1.693, 2.986, 1.861], [6.691, 9.874, 6.093], [6.335, 11.594, 10.832], [12.692, 7.969, 7.439], [10.115, 0.002, 5.186], [10.658, 11.224, 8.243], [9.026, 6.706, 7.309], [6.635, 14.334, 13.25], [11.341, 5.349, 1.395], [8.833, 2.512, 8.229], [9.361, 8.553, 13.75], [4.14, 3.084, 12.801], [5.388, 12.296, 1.46], [10.121, 10.15, 4.652], [3.278, 10.499, 8.452], [3.356, 2.607, 5.806], [8.272, 5.415, 10.924], [13.368, 3.595, 6.986], [7.909, 3.845, 0.957], [1.98, 6.373, 7.978]]}}, "run_times": ["melt and quench on a learned NEP in LAMMPS, and an anneal on PET-MAD-S 1.6, 6 runs (100 atoms): 666 to 1,255 s each on 4 vCPUs (AMD EPYC, Intel Xeon).", "r²SCAN+rVV10 relaxation in VASP, 6 runs (100 atoms): 450 to 1,329 s each on 16 vCPUs (AMD EPYC, Intel Xeon).", "r²SCAN response to a field in VASP, 3 runs (100 atoms): 1,581 to 3,539 s each on 16 vCPUs (AMD EPYC, Intel Xeon).", "r²SCAN+rVV10 force constants in VASP, 3 runs (100 atoms): 361 to 486 s each on 16 vCPUs (AMD EPYC, Intel Xeon).", "r²SCAN+rVV10 elastic constants in VASP, 6 runs (100 atoms): 641 to 1,230 s each on 16 vCPUs (AMD EPYC, Intel Xeon).", "HSE06 levels in VASP, 4 runs (100 atoms): 153 to 192 s each on 16 vCPUs (AMD EPYC, Intel Xeon).", "r²SCAN optical spectrum in VASP, 4 runs (100 atoms): 334 to 633 s each on 16 vCPUs (AMD EPYC, Intel Xeon).", "r²SCAN response to a field in VASP, with no result: 76 s on 16 vCPUs (Intel Xeon)."]}